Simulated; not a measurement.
{"formula": "Cu3TaTe3Se", "space_group": "R3m", "property": "surface energy and band edges", "of": {"face": "(0 0 0 1)", "terminations": ["Ta, with 3 Te at 0.88 Å beneath it as cut", "3 Cu, with Se at 0.73 Å beneath it as cut"]}, "method": {"name": "r²SCAN+rVV10 on a slab, with HSE06 for the band edges that are marked so", "program": "dft", "known_error": "In our tests on ten faces, ionisation energies were on average 0.4 eV off in HSE06 and 0.8 in r²SCAN, and up to 1.1 and 1.7 too low (MgO), and seven faces' affinities 0.3 and 0.4 eV off on average, and up to 0.9 and 1.2; the surface energy is untested."}, "notes": ["The band edges given are the crystal's own.", "The surface stress is rough: in our test on one face of a metal, it went from 0.8 to 1.9 N/m with the mesh and the thickness.", "The slab's two sides differ, so its energy and stress are their means, and any pair of numbers is in the order of the terminations.", "The slab is bare and stoichiometric. A learned potential (PET-OMat) chose its cut and starting positions, from which r²SCAN+rVV10 relaxed it, with its middle held. A reconstruction may have been missed.", "The values leave out spin–orbit coupling.", "The remaining notes are on the crystal's structure and ground state.", "r²SCAN+rVV10 puts Cu's and Ag's filled d levels too high, so such a compound's gap is typically 0.6 to 1.1 eV too narrow, and can close."], "caution": "Some of these results are doubtful; see the notes after them.", "structure": {"cell": {"a": 8.21, "c": 10.213}, "sites": [["Cu", "9b", 0.1645, 0.8355, 0], ["Ta", "3a", 0, 0, 0.1674], ["Te", "9b", 0.1757, 0.8243, 0.2537], ["Se", "3a", 0, 0, 0.9283]], "relaxed_in": "r²SCAN+rVV10", "starting_structure": "a guess, made by putting other elements into another crystal's structure, and relaxing or resizing it with learned potentials", "slab": {"atoms": 48, "thickness_A": 20.4, "surface_cell": {"a": 8.21, "b": 8.21, "gamma": 120.0}}}, "values": {"mean_surface_energy_J_per_m2": 0.81, "ionisation_energy_eV": [4.09, 5.53], "electron_affinity_eV": [2.88, 4.31], "ionisation_energy_hse06_eV": [4.01, 6.03], "electron_affinity_hse06_eV": [2.32, 4.34], "work_function_eV": [4.12, 5.55], "mean_tensile_surface_stress_averaged_over_directions_N_per_m": 0.2, "outer_atoms_move_out_from_slab_middle_A": [{"Ta": -0.06}, {"Cu": -0.54}]}, "ground_state": {"method": "r²SCAN+rVV10", "program": "dft", "energy_above_hull_meV_per_atom": 2, "magnetic_order": "none"}, "notes_on_the_results": {"notes": ["The slab has next to no gap, because its faces have states of their own or charge passes between them. Moments or a larger reconstruction could open a gap and lower the energy.", "HSE06 was run on a mesh that is coarse for a slab with no gap, so its band edges are less sure.", "HSE06 changes the step in potential across the face by 0.4 eV, far more than usual, so its band edges are less sure.", "The cut breaks 5.1 Cu–Te (2.60 Å) and 1.7 Ta–Se (2.44 Å) bonds per nm², besides 5.1 Cu–Ta (2.90 Å) contacts, for the two new faces together."]}, "run_times": {"this_property": ["The learned potential PET-OMat, first guess at the structure, which DFT may not use (8 atoms): 11 s on 4 vCPUs (AMD EPYC).", "The learned potential PET-OMat, screening and relaxations of candidate slabs, 4 runs (at most 128 atoms): from 42 s (1 face) to 2.4 min (12 faces) on 16 vCPUs, summing to 5.5 min.", "r²SCAN+rVV10 single point, 19 runs: from 20 s (24 atoms, 12 k-points, cell with vacuum) to 2.3 min (40 atoms, 70 k-points, cell with vacuum) on 16 vCPUs (AMD EPYC), summing to 16 min.", "r²SCAN+rVV10 single point, 8 runs: from 15 s (8 atoms, 80 k-points) to 46 s (32 atoms, 9 k-points, cell with vacuum) on 4 vCPUs (AMD EPYC), summing to 3.4 min.", "r²SCAN+rVV10 relaxation in a fixed cell, 9 runs (cell with vacuum): from 17 s (32 atoms, 4 k-points, 5 steps) to 69 s (64 atoms, 4 k-points, 5 steps) on 16 vCPUs (AMD EPYC), summing to 5.5 min.", "r²SCAN+rVV10 single point with band energies, 4 runs (cell with vacuum): from 1.8 min (40 atoms, 12 k-points, bands at 29 k-points) to 1.9 min (64 atoms, 9 k-points, bands at 16 k-points) on 16 vCPUs (AMD EPYC), summing to 7.3 min.", "r²SCAN+rVV10 single point with band energies, 2 runs (8 atoms, bands at 1 k-point): 8 s (32 k-points) and 10 s (108 k-points) on 4 vCPUs (AMD EPYC).", "HSE06 single point with band energies (8 atoms, 108 k-points, bands at 3 k-points): 84 s on 16 vCPUs (AMD EPYC).", "HSE06 single point, 4 runs (cell with vacuum): from 65 s (24 atoms, 6 k-points) to 2.9 min (32 atoms, 9 k-points) on 16 vCPUs (AMD EPYC), summing to 7.7 min.", "Together these used 12 vCPU-hours.", "These runs were for 6 cuts of its faces together."]}}